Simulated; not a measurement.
{"formula": "BaScO3", "space_group": "Pm-3m", "property": "band gap", "method": {"name": "HSE06, without phonons or spin–orbit coupling", "program": "dft", "known_error": "In our tests HSE06 and r²SCAN disagreed on which magnets are half-metals, as on Co₂MnSi and Co₂FeSi, and we have no test of one spin's gap against measurement."}, "notes": ["HSE06 exaggerates a metal's splitting of the spins, and can make a half-metal of one that really has no such gap, or no moments.", "The calculation keeps the crystal's symmetry, so it could miss a gap that needs orbitals or charges to order, or atoms to pair.", "The remaining notes are on the crystal's structure and ground state.", "Without a U, r²SCAN can turn an insulating oxide or halide with moments into a metal.", "r²SCAN can give a metal moments that are too large, or that the real one lacks, and can choose the wrong order."], "values": {"band_gap_eV": 0.0, "gap_of_one_spin_eV": 6.63, "sizes_of_the_largest_moments_within_atomic_spheres_μB": {"O": 0.35}}, "structure": {"cell": {"a": 4.177}, "sites": [["Ba", "1a", 0, 0, 0], ["Sc", "1b", 0.5, 0.5, 0.5], ["O", "3c", 0, 0.5, 0.5]], "relaxed_in": "r²SCAN", "starting_structure": "a calculated one from the Materials Project"}, "ground_state": {"method": "r²SCAN", "program": "dft", "energy_above_hull_meV_per_atom": 101, "band_gap_eV": 0.0, "magnetic_order": "ferromagnetic"}, "notes_on_the_results": {"notes": ["It is a half-metal in HSE06: the majority spin has a gap of 6.63 eV, with the Fermi level about 0.9 eV above the gap's lower edge.", "In r²SCAN it is a half-metal too."]}, "run_times": {"this_property": ["HSE06 single point with band energies (5 atoms, 256 k-points, bands at 3 k-points, spin-polarised): 80 s on 16 vCPUs (AMD EPYC)."]}}